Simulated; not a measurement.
{"property": "adsorption energy beyond DFT", "adsorbate": "pyridine", "adsorbate_name": "pyridine", "adsorbate_formula": "C5H5N", "surface": "TiN(111), with a full layer of NH in the places of the next N", "series": ["Adsorption of aromatic rings on TiN(111), with a full layer of NH in the places of the next N, changing the ring", "Adsorption of pyridine on NHx-ended nitrides, changing the nitride", "Adsorption of pyridine on TiN(111), changing how the surface is ended"], "definition": "The energy of the slab with one adsorbate, less those of the relaxed clean slab and the free adsorbate, so that a negative one means binding. It has no zero-point, thermal or spin–orbit term.", "slab": "The slab was cut from the bulk crystal, with 7 atomic layers, of which 4 are Ti. The lowest 3 are held at the bulk's places. A held layer of O covers its back. Its cell has 48 Ti, 48 N, 12 H and 12 O, and one adsorbate on one side, which is 1.08 per nm².", "structures": "A value beyond DFT is from single points on r²SCAN+rVV10's lattice and structures, and not at its own minimum. The structure with the adsorbate is the lowest found in which it stays whole, from poses that learned potentials proposed. No atom of it is within bonding distance of the surface, and it has no ordinary hydrogen bond.", "methods": {"RPA": "Exact exchange and the RPA's correlation on PBEsol's orbitals, with PAW, cutoffs of 570 eV for the orbitals and 200 eV for the response, and the DFT code's own corrections for that cutoff and for the mesh. It takes the whole slab, without spin, in a cell 26 Å high, with a shifted 2×2 mesh, and the free adsorbate in a box. The slab has Fermi–Dirac smearing of 0.1 eV.", "the functionals": "Plane-wave PAW DFT, with a dipole correction and Gaussian smearing of 0.2 eV, extrapolated to none. r²SCAN+rVV10 relaxed the slabs at a cutoff of 570 eV with a shifted 2×2 mesh, and their energies are single points with a shifted 3×3 mesh. rev-vdW-DF2 and vdW-DF2 each relaxed the lowest structure and its references again, with no search of its own (so a looser form may be lower in it) and with the slab scaled to its own lattice, at 510 eV (570 for vdW-DF2). The free adsorbate is in a box, at Γ with 0.01 eV of smearing, relaxed from a conformer that the learned potential OrbMol chose. The DFT code's cutoffs are the middle of a smooth edge, and its single points have its search for lower electronic states. The slab's runs have no spin."}, "known_errors": {"beyond DFT": "This sort of face and adsorbate is unchecked against measurements. In tests of convergence alone, a finer mesh or a higher response cutoff moved the RPA by 0.01 eV (1%) on average.", "the functionals": "This sort of face wasn't checked against measurements. On others r²SCAN+rVV10 mostly bound small adsorbates too strongly, with mean errors of 23% for atoms, radicals and CO on bare metals, 31% for other molecules there and 41% on bare conducting compounds. Against the RPA on its own structures, on Cu, Ru, Mo and TiN, r²SCAN+rVV10 bound molecules more strongly by 0.42 eV on average (44%, in 38 cases), and atoms and radicals by 0.45 eV (12%, in 17). rev-vdW-DF2 did so by 21% and 13%. In 70 random cases, two searches that were at least as thorough as this one differed by over 0.05 eV in five (by up to 1.2 eV, or about 50%), and in a sixth only one of them found a minimum with the molecule whole. So a lower structure is missed in a few per cent or more. In 25 cases, 1.3 to 2 times the area moved the energy by 0.02 eV on average (1%), and 0.19 at most. On ten metallic faces two more held layers moved CO's and O's energies by 0.06 eV on average (2%), and by 0.13 at most."}, "notes": ["The full, ordered layer is an idealised ending."], "adsorption_energy_eV": {"RPA": -0.35, "r²SCAN+rVV10": -0.47, "rev-vdW-DF2": -0.41, "vdW-DF2": -0.43}, "agreement": "All the methods agree on the sign.", "structure": {"about": "In Å, from the slab's nearest atom, with z along the outward normal.", "cell_ang": [[10.347, 0.0, 0.0], [-5.174, 8.961, 0.0], [0.0, 0.0, 31.0]], "adsorbate": ["C -0.71 4.11 2.33", "C -1.34 2.87 2.29", "C -0.56 1.72 2.22", "N 0.78 1.74 2.19", "C 1.37 2.94 2.23", "C 0.68 4.14 2.29", "H -1.29 5.02 2.37", "H -2.42 2.79 2.31", "H -1.02 0.74 2.19", "H 2.46 2.93 2.19", "H 1.22 5.08 2.31"], "nearest_atoms_of_the_slab": ["H 0.00 0.00 0.00", "H -0.08 2.95 -0.02", "H 2.49 4.44 0.00", "H -2.65 1.48 0.00", "H 2.44 1.42 0.00", "H -0.07 5.92 0.00", "H -2.65 4.43 0.00", "H 5.09 2.95 0.01", "N -0.07 -0.02 -1.01", "N -0.07 2.96 -1.03", "N 2.51 1.47 -1.01", "H -2.66 -1.52 0.01", "N 2.51 4.46 -1.01", "N -2.65 1.47 -1.01", "N -0.07 5.95 -1.01", "H -2.68 7.46 0.01", "N -2.66 4.46 -1.01"]}, "run_times": ["the RPA on PBEsol's orbitals, in the DFT code, 2 runs (120 to 131 atoms): 188 s each on one H200.", "the RPA on PBEsol's orbitals, for the free adsorbate, in the DFT code (11 atoms): 29 s on one H200."]}